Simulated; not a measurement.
{"formula": "Rb2Pu2ZrS6", "space_group": "C2/m", "property": "band gap", "method": {"name": "HSE06, without phonons or spin–orbit coupling", "program": "dft", "known_error": "We have no test on such magnets, and in our tests on four magnetic dioxides of actinides HSE06 missed the measured gap by 0.3 eV on average."}, "notes": ["Whether the gap is direct is judged in the zone of the magnetic cell, which is twice as large as the crystal's primitive cell and folds its bands.", "Spin–orbit coupling, which is left out, splits a partly filled f shell, and may change this gap markedly.", "The remaining notes are on the crystal's structure and ground state.", "A partly filled 5f shell has several states in r²SCAN, and a calculation can end in one that is up to 0.1 eV per atom above the lowest, with another gap and another ranking of the magnetic orders.", "r²SCAN puts the filled 5f levels of plutonium too high and the empty ones too low, so the real gap may be much wider than r²SCAN's.", "r²SCAN+rVV10 can choose the wrong magnetic order, or give one to a crystal that really has none."], "caution": "The crystal's structure or ground state is in some doubt; see the notes after the results.", "values": {"band_gap_eV": 2.15, "gap_type": "indirect", "least_direct_gap_eV": 2.28, "band_gap_with_spin_orbit_eV": null}, "structure": {"cell": {"a": 6.972, "b": 11.867, "c": 8.056, "beta": 106.96}, "sites": [["Rb", "4g", 0, 0.1707, 0], ["Pu", "4h", 0, 0.3339, 0.5], ["Zr", "2c", 0, 0, 0.5], ["S", "4i", 0.2456, 0, 0.3125], ["S", "8j", 0.2208, 0.1565, 0.6882]], "relaxed_in": "r²SCAN+rVV10", "starting_structure": "a calculated one from the Alexandria database"}, "ground_state": {"method": "r²SCAN+rVV10", "program": "dft", "energy_above_hull_meV_per_atom": 11, "band_gap_eV": 0.88, "band_gap_with_spin_orbit_eV": 0.74, "magnetic_order": "antiferromagnetic"}, "notes_on_the_results": {"notes": ["HSE06 with spin–orbit coupling isn't set up here for magnets. The change that the coupling makes in r²SCAN+rVV10 would leave a gap of 2.01 eV, but what it does to this partly filled shell there needn't hold in HSE06.", "The remaining notes are on the crystal's structure and ground state.", "The ground state's moments on plutonium are the spins alone, without the orbital moments that spin–orbit coupling brings. The real moments on plutonium, and their order, may be quite different, or they may vanish.", "In its magnetic order, a distortion strains the crystal by up to 0.3%, which is averaged out in the structure that is given."]}, "run_times": {"this_property": ["HSE06 single point with band energies, 2 runs (22 atoms, 18 k-points, bands at 7 k-points, spin-polarised): 45 to 54 min each on 32 vCPUs.", "PBEsol+U single point, 2 runs (22 atoms, 6 k-points, spin-polarised): 15 s to 5.0 min each on 4 vCPUs.", "PBEsol+U search for the lowest filling of the orbitals (22 atoms, 6 k-points, spin-polarised, light settings): 7.5 min on 4 vCPUs (Intel Xeon).", "Together these used 54 vCPU-hours."]}}